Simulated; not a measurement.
{"title": "On amorphous HfO₂ with 6.7 F per nm², one Hf atom takes 4 Br in exchange for the surface's halide", "sort": "ligand exchange", "process": "A model of a step in thermal atomic layer etching. Materials and reagents are varied systematically, so this pair needn't be a known or workable etch.", "surface": "amorphous HfO₂ with 6.7 F per nm². The reacting atom is one of the top Hf atoms, chosen for its bonds to F. As prepared it has 5 F and 1 O as neighbours, of which 1 F is terminal. But the starting surface here is a rebuilt form that a search found, 0.21 eV below the prepared one in r²SCAN+rVV10, in which the Hf atom has 5 F and 1 O as neighbours. An O and an F beside that atom have traded sites.", "notation": "Each energy is that of its equation's right side less the left, so it's negative where energy is released. What isn't in square brackets is a gas.", "series": [{"series": "On fluorides and fluorinated surfaces, a metal atom takes 4 Br in exchange for the surface's halide", "what_changes": "the surface", "here": "amorphous HfO₂ with 6.7 F per nm²"}, {"series": "On surfaces of HfO₂ that end in a halide, a metal atom takes 4 Br in exchange for the surface's halide", "what_changes": "the face or the site", "here": "amorphous HfO₂ with 6.7 F per nm²"}, {"series": "On amorphous HfO₂ with 6.7 F per nm², one Hf atom takes 4 of an anionic ligand in exchange for the surface's halide", "what_changes": "the ligand", "here": "Br"}, {"series": "On amorphous HfO₂ with 6.7 F per nm², one Hf atom takes one Br after another", "what_changes": "their number", "here": 4}, {"series": "On fluorides and fluorinated surfaces, a metal atom takes as many Br as its valence", "what_changes": "the surface", "here": "amorphous HfO₂ with 6.7 F per nm²"}], "method": {"slab": "The slab was cut from a glass that the learned potential PET-MAD-S 1.6 quenched from the melt, and that r²SCAN+rVV10 relaxed to zero stress. Its lower part is held, and carries three split water molecules. That potential placed the water, and annealed the slab, and r²SCAN+rVV10 then chose among several forms. The top's F atoms took the places of the hydroxyls from four split water molecules. For this record DFT relaxed all but the 49 held atoms of the slab's 97 (Hf₂₈H₆O₅₅F₈), in a periodic cell of 11.05 by 10.82 Å at 92° (1.19 nm²) that is 32.5 Å high.", "dft": "Plane-wave PAW DFT in our DFT code, with a cutoff of 570 eV (around which the plane waves fade out), the Γ point alone, Gaussian smearing of 0.02 eV and a dipole correction. Each gas is one molecule in a box, at the same cutoff. Structures were converged on r²SCAN+rVV10's own forces, to 0.03 eV/Å unless a doubt says otherwise, by our optimiser, in which a learned potential only chooses the next point. Each energy is then a single point with a search for lower electronic states, magnetic ones included. The values in HSE06-D3(BJ), rev-vdW-DF2, RPBE and ωB97M-V are such single points on r²SCAN+rVV10's structures, and not those methods' own minima or saddles. RPBE has no dispersion term, so can put a state that dispersion binds, as it does a large adsorbed molecule, far too high.", "search": "Each changed surface was searched with the potential PET-MAD-S 1.6, learned from r²SCAN without spin, with D3(BJ) added, in 432 to 528 relaxations from random starts, short hot dynamics, ligands placed anew and hops of anions. Only forms in which every ligand is whole and bonded to the reacting atom, and no other metal atom has moved by over 1.6 Å, were counted. Those counts include a deeper search, from new starts and with more moves of anions, for the surface with 3 Br on its Hf atom and 3 F fewer, the surface with 4 Br on its Hf atom and 4 F fewer and the surface without its Hf atom and 4 F. The vacancy was also searched without the limit on moves, which gained 0.1 eV at most. More starts were then made from these states' forms and their relatives' (with other ligands, or more or fewer, on this slab or a like one), and most were first relaxed and ranked with a second learned potential. Such a start led DFT to the given form of [the starting surface] and [the surface with 3 Br on its Hf atom and 3 F fewer]. This record's counts and times leave out that ranking, and the starts that weren't kept. Molecules' shapes and spins were searched with the learned potential OrbMol-v2. DFT relaxed the lowest one or few of each, and its own lowest is given. A lower form may exist."}, "known_errors": ["This sort missed our check against the temperatures at which chlorosilanes and TiCl₄ begin to etch fluoride powders, which tests only an order. Over 17 cases, the energy of an atom's whole removal from one flat face in r²SCAN+rVV10 put 28 of 38 like pairs (74%) in the measured order, where the mark was 75% and chance gives 50%. Those cases rest on seven slabs, and no other ligand or sort of surface was tested.", "A search with twice the effort and another seed led DFT to a form of one of the changed surfaces over 0.1 eV lower in 11 of 46 repeated cases (by up to 1.33 eV). Those repeats were made without any deeper search. On halides, slabs with 1.5 to 2.1 times the atoms changed 12 cases' energies by 0.076 eV on average (2.1% of their mean size), and by at most 0.22. VASP, on the same structures and where it found the same total moments, changed 26 cases' energies by 0.035 eV on average (1.3% of their mean size), and by at most 0.18. A finer k-mesh changed 24 cases' energies by 0.007 eV on average (0.2% of their mean size), and by at most 0.08.", "With two or more ligands on the atom, one search alone can miss a far lower form. ", "Molecules and crystals passed our check of the changes between like cases, against measured or tabulated enthalpies, which include the vibrations that these energies lack. r²SCAN+rVV10's mean errors, with their shares of the enthalpies' mean size, were 0.17 eV (5%) for 19 sublimations of halides, 0.10 eV (9%) for 13 gaseous dimers and adducts, 0.31 eV (33%) for 9 gas reactions that each exchange two to four F for Cl (half of it from InF₃ alone) and 0.33 eV (35%) for 4 reactions that form gaseous acetylacetonates. In the first two groups its values mostly lie above the enthalpies. On r²SCAN+rVV10's structures the four shares were 4, 8, 50 and 52% in HSE06-D3(BJ); 11, 10, 39 and 46% in rev-vdW-DF2; 43, 42, 41 and 53% in RPBE; 4, 5, 35 and 24% in ωB97M-V.", "Energies are electronic ones, extrapolated to no smearing, with no zero-point, thermal or entropy terms and no spin–orbit coupling. They hold for this slab and coverage, and the slab's size wasn't varied for this case.", "These are differences between minima. No barrier was calculated, nor any decomposition of the ligands, and each gas is the one written molecule, though some would condense or form larger ones."], "doubts": ["This is one patch of 1.2 nm² of one glass, whose sites differ from each other and from other patches'."], "values": [{"quantity": "energy to take up the last ligand from its acid", "definition": "[the surface with 3 Br on its Hf atom and 3 F fewer] + HBr → [the surface with 4 Br on its Hf atom and 4 F fewer] + HF", "eV": {"r²SCAN+rVV10": 0.51, "HSE06-D3(BJ)": 0.31, "rev-vdW-DF2": 0.56, "RPBE": 1.1, "ωB97M-V": 0.34}, "agreement": "The 4 methods with dispersion agree on the sign, and span 0.25 eV, or 49% of r²SCAN+rVV10's value. RPBE, without dispersion, has the same sign as r²SCAN+rVV10."}, {"quantity": "energy for the atom to leave with its ligands", "definition": "[the surface with 4 Br on its Hf atom and 4 F fewer] → [the surface without its Hf atom and 4 F] + HfBr₄", "eV": {"r²SCAN+rVV10": 4.1, "HSE06-D3(BJ)": 4.31, "rev-vdW-DF2": 3.27, "RPBE": 0.96, "ωB97M-V": 4.48}, "agreement": "The 4 methods with dispersion agree on the sign, and span 1.21 eV, or 30% of r²SCAN+rVV10's value. RPBE, without dispersion, has the same sign as r²SCAN+rVV10."}, {"quantity": "energy for the atom to leave as its plain halide", "definition": "[the starting surface] → [the surface without its Hf atom and 4 F] + HfF₄", "eV": {"r²SCAN+rVV10": 4.53, "HSE06-D3(BJ)": 4.27, "rev-vdW-DF2": 3.63, "RPBE": 1.97, "ωB97M-V": 4.66}, "agreement": "The 4 methods with dispersion agree on the sign, and span 1.03 eV, or 23% of r²SCAN+rVV10's value. RPBE, without dispersion, has the same sign as r²SCAN+rVV10."}, {"quantity": "energy of the whole removal from this site", "definition": "[the starting surface] + 4 HBr → [the surface without its Hf atom and 4 F] + HfBr₄ + 4 HF", "eV": {"r²SCAN+rVV10": 5.28, "HSE06-D3(BJ)": 4.68, "rev-vdW-DF2": 4.51, "RPBE": 2.9, "ωB97M-V": 5.43}, "agreement": "The 4 methods with dispersion agree on the sign, and span 0.92 eV, or 17% of r²SCAN+rVV10's value. RPBE, without dispersion, has the same sign as r²SCAN+rVV10."}, {"quantity": "energy to take up the last ligand from another reagent", "definition": "[the surface with 3 Br on its Hf atom and 3 F fewer] + SiBr₄ → [the surface with 4 Br on its Hf atom and 4 F fewer] + SiFBr₃", "eV": {"r²SCAN+rVV10": -0.04, "HSE06-D3(BJ)": -0.09, "rev-vdW-DF2": 0.08, "RPBE": 0.64, "ωB97M-V": -0.2}, "agreement": "The 4 methods with dispersion disagree on the sign, and span 0.28 eV. RPBE, without dispersion, has the opposite sign to r²SCAN+rVV10."}, {"quantity": "energy of the whole removal from this site by that reagent", "definition": "[the starting surface] + 4 SiBr₄ → [the surface without its Hf atom and 4 F] + HfBr₄ + 4 SiFBr₃", "eV": {"r²SCAN+rVV10": 3.09, "HSE06-D3(BJ)": 3.06, "rev-vdW-DF2": 2.58, "RPBE": 1.07, "ωB97M-V": 3.29}, "agreement": "The 4 methods with dispersion agree on the sign, and span 0.71 eV, or 23% of r²SCAN+rVV10's value. RPBE, without dispersion, has the same sign as r²SCAN+rVV10."}], "notes": ["In the search for the surface with 3 Br on its Hf atom and 3 F fewer, the learned potential met a form 0.22 eV below the given one, in which a ligand was no longer bonded to the reacting atom, and which DFT didn't calculate. That form was passed over, so the state may be metastable.", "In the search for the surface with 4 Br on its Hf atom and 4 F fewer, the learned potential met a form 0.49 eV below its own lowest, in which a ligand was no longer bonded to the reacting atom, and which DFT didn't calculate. That form was passed over, so the state may be metastable.", "With 4 Br, 1 of the surface's own O has changed site. That state's energy includes this, on which the methods can differ much.", "Around the vacancy, 1 of the surface's own O has changed site. That state's energy includes this, on which the methods can differ much."], "states": {"about": "All of these are r²SCAN+rVV10's, unless a key names another method. An atom's number is its place in the cell, and a bonded neighbour is any atom within about 1.3 times the sum of the covalent radii. A slab's gap and edges are those of the whole thin slab at its k-points, surface states and underside included, so they aren't the material's own. Where a molecule has no bound empty level, its LUMO is a state of its box. The dipole is the whole cell's, and is positive where its positive end is on top. Numbers differ from state to state. Positions are those of the reacting atom, its ligands and their bonded neighbours, or of the atoms around a vacancy, with the vacuum along +z.", "each": [{"state": "the starting surface", "formula": "Hf₂₈H₆O₅₅F₈", "other_starts_relaxed_by_dft_lie_higher_by_eV": [0.21], "bonded_neighbours_Å": {"Hf55": "F97 1.88, F72 2.07, F94 2.12, F96 2.16, F95 2.20, O81 1.94"}, "bonds_that_tie_it_to_the_surface_Å": {"Hf55": [1.94, 2.07, 2.12, 2.16, 2.2]}, "bader_charges_e": {"Hf55": 2.83}, "gap_eV": {"r²SCAN+rVV10": 4.42, "HSE06-D3(BJ)": 5.53}, "band_edges_from_the_vacuum_eV": {"r²SCAN+rVV10": {"highest_filled": -7.47, "lowest_empty": -3.05}, "HSE06-D3(BJ)": {"highest_filled": -8.19, "lowest_empty": -2.66}}, "dipole_e_Å": -0.63, "positions_Å": "Hf55 4.42 5.08 17.03; F72 5.22 3.18 17.17; O81 6.02 6.02 16.47; F94 3.00 6.65 17.15; F95 2.74 3.65 16.98; F96 3.51 5.46 15.11; F97 4.49 5.29 18.90"}, {"state": "the surface with 3 Br on its Hf atom and 3 F fewer", "formula": "Hf₂₈H₆O₅₅Br₃F₅", "other_starts_relaxed_by_dft_lie_higher_by_eV": [0.28, 0.33, 0.35, 0.41], "bonded_neighbours_Å": {"Hf55": "O81 1.89, F72 2.01, F94 2.12, Br97 2.49, Br95 2.71, Br96 3.02"}, "bonds_that_tie_it_to_the_surface_Å": {"Hf55": [1.89, 2.01, 2.12]}, "ligands'_bonds_to_metal_atoms_Å": ["Br: Br95–Hf55 2.71, Br95–Hf84 2.72", "Br: Br96–Hf55 3.02, Br96–Hf74 3.04, Br96–Hf79 2.74", "Br: Br97–Hf55 2.49"], "rise_from_its_starting_place_Å": 0.27, "bader_charges_e": {"Hf55": 2.59, "Br95": -0.63, "Br96": -0.66, "Br97": -0.59, "sum over the ligands": -1.88}, "gap_eV": {"r²SCAN+rVV10": 4.46, "HSE06-D3(BJ)": 5.56}, "dipole_e_Å": -0.65}, {"state": "the surface with 4 Br on its Hf atom and 4 F fewer", "formula": "Hf₂₈H₆O₅₅Br₄F₄", "other_starts_relaxed_by_dft_lie_higher_by_eV": [0.25, 0.35, 0.39], "bonded_neighbours_Å": {"Hf55": "O80 1.97, F70 2.07, F93 2.11, Br97 2.54, Br96 2.79, Br95 2.89, Br94 2.91"}, "bonds_that_tie_it_to_the_surface_Å": {"Hf55": [1.97, 2.07, 2.11]}, "ligands'_bonds_to_metal_atoms_Å": ["Br: Br94–Hf55 2.91, Br94–Hf73 3.29, Br94–Hf78 2.70", "Br: Br95–Hf55 2.89, Br95–Hf71 2.69", "Br: Br96–Hf55 2.79, Br96–Hf83 2.66", "Br: Br97–Hf55 2.54"], "rise_from_its_starting_place_Å": 0.13, "bader_charges_e": {"Hf55": 2.58, "Br94": -0.64, "Br95": -0.63, "Br96": -0.61, "Br97": -0.63, "sum over the ligands": -2.51}, "gap_eV": {"r²SCAN+rVV10": 4.04, "HSE06-D3(BJ)": 4.95}, "band_edges_from_the_vacuum_eV": {"r²SCAN+rVV10": {"highest_filled": -7.34, "lowest_empty": -3.31}, "HSE06-D3(BJ)": {"highest_filled": -7.85, "lowest_empty": -2.89}}, "dipole_e_Å": -0.78, "positions_Å": "Hf55 4.48 5.13 17.17; F70 6.39 5.16 16.35; Hf71 7.45 6.60 15.27; Hf73 4.74 1.50 15.93; Hf78 1.84 3.25 15.11; O80 3.44 5.43 15.52; Hf83 1.91 6.83 15.44; F93 5.26 3.17 17.10; Br94 2.49 3.09 17.73; Br95 5.55 7.79 16.77; Br96 2.44 6.81 18.05; Br97 5.22 5.23 19.60"}, {"state": "HBr", "formula": "HBr", "bonded_neighbours_Å": {"H1": "Br2 1.42"}, "bader_charges_e": {"H1": 0.13, "Br2": -0.13}}, {"state": "HF", "formula": "HF", "bonded_neighbours_Å": {"H1": "F2 0.92"}, "bader_charges_e": {"H1": 0.72, "F2": -0.72}}, {"state": "the surface without its Hf atom and 4 F", "formula": "Hf₂₇H₆O₅₅F₄", "other_starts_relaxed_by_dft_lie_higher_by_eV": [0.21, 0.35, 0.42], "bonded_neighbours_Å": {"F92": "Hf82 1.91", "Hf82": "F92 1.91, O81 1.96, O67 1.99, O76 2.11, O54 2.18", "Hf77": "O23 2.00, O51 2.01, O73 2.07, O76 2.15, O53 2.24, O64 2.26", "Hf72": "O23 1.98, O57 1.99, O51 2.07, O65 2.08, F80 2.23, F75 2.34", "Hf70": "F69 1.89, O55 2.01, O78 2.05, O60 2.07, O66 2.11", "Hf24": "O44 2.00, O64 2.01, O25 2.02, O51 2.08, O10 2.11, O79 2.23", "O79": "Hf48 1.99, Hf38 2.20, Hf24 2.23", "Hf38": "O34 1.99, O29 2.05, O10 2.09, O55 2.13, O79 2.20, O83 2.29, O44 2.34"}, "gap_eV": {"r²SCAN+rVV10": 4.35, "HSE06-D3(BJ)": 5.45}, "dipole_e_Å": -0.44, "positions_Å": "Hf24 4.00 3.95 12.77; Hf38 6.21 5.76 11.69; Hf70 7.59 6.55 15.21; Hf72 4.60 1.57 15.97; Hf77 2.01 3.12 15.26; O79 4.14 6.14 12.36; Hf82 1.89 7.03 15.51; F92 3.17 6.84 16.91"}, {"state": "HfBr₄", "formula": "HfBr₄", "bonded_neighbours_Å": {"Hf1": "Br3 2.45, Br4 2.45, Br2 2.45, Br5 2.45"}, "bader_charges_e": {"Hf1": 2.22, "Br2": -0.56, "Br3": -0.56, "Br4": -0.56, "Br5": -0.56}, "homo_lumo_gap_eV": {"r²SCAN+rVV10": 5.02, "HSE06-D3(BJ)": 5.81}, "positions_Å": "Hf1 8.43 7.69 7.68; Br2 9.73 6.19 6.25; Br3 6.28 6.65 8.22; Br4 9.66 8.13 9.74; Br5 8.03 9.80 6.50"}, {"state": "HfF₄", "formula": "HfF₄", "bonded_neighbours_Å": {"Hf1": "F5 1.89, F2 1.89, F4 1.89, F3 1.89"}, "bader_charges_e": {"Hf1": 2.78, "F5": -0.69}}, {"state": "SiBr₄", "formula": "SiBr₄", "bonded_neighbours_Å": {"Si1": "Br4 2.19, Br3 2.19, Br5 2.19, Br2 2.19"}, "bader_charges_e": {"Si1": 2.72, "Br5": -0.68}}, {"state": "SiFBr₃", "formula": "SiBr₃F", "bonded_neighbours_Å": {"Si1": "F2 1.58, Br3 2.18, Br4 2.18, Br5 2.18"}, "bader_charges_e": {"Si1": 2.94, "F2": -0.86, "Br5": -0.69}}]}, "run_times": ["r²SCAN+rVV10 relaxation in our DFT code, with the learned potential PET-MAD choosing the steps, 21 runs (92 to 97 atoms): 44 to 158 s each on 16 vCPUs (AMD EPYC, AMD EPYC 9755, Intel Xeon).", "r²SCAN+rVV10 single point in our DFT code, with a search for lower electronic states, 21 runs (92 to 97 atoms): 86 to 368 s each on 16 vCPUs (AMD EPYC, AMD EPYC 9755, Intel Xeon).", "search for low forms with the learned potential PET-MAD and D3(BJ), 10 runs (92 to 97 atoms): 870 to 3,118 s each on 16 vCPUs (AMD EPYC, Intel Xeon).", "search for low forms with the learned potential PET-MAD and D3(BJ), 2 runs (92 to 97 atoms): 1,340 to 1,864 s each on 32 vCPUs (AMD EPYC, Intel Xeon).", "rev-vdW-DF2 single point in our DFT code, with a search for lower electronic states, 5 runs (92 to 97 atoms): 72 to 161 s each on 16 vCPUs (AMD EPYC, AMD EPYC 9755, Intel Xeon 6975P-C).", "RPBE single point in our DFT code, with a search for lower electronic states, 5 runs (92 to 97 atoms): 41 to 106 s each on 16 vCPUs (AMD EPYC, AMD EPYC 9755, Intel Xeon 6975P-C).", "HSE06-D3(BJ) single point in our DFT code, with a search for lower electronic states, 2 runs (97 atoms): 20 to 21 s each on one H100.", "ωB97M-V single point in our DFT code, with a search for lower electronic states, 2 runs (97 atoms): 52 to 56 s each on one H100.", "HSE06-D3(BJ) single point in our DFT code, with a search for lower electronic states, 2 runs (92 to 97 atoms): 508 to 822 s each on 16 vCPUs (AMD EPYC, AMD EPYC 9755).", "ωB97M-V single point in our DFT code, with a search for lower electronic states, 2 runs (92 to 97 atoms): 2,412 to 2,588 s each on 16 vCPUs (AMD EPYC).", "search for a molecule's low forms with the learned potential OrbMol-v2, 6 runs (2 to 5 atoms): 9 to 16 s each on 8 vCPUs (AMD EPYC, Intel Xeon).", "r²SCAN+rVV10 relaxation of a molecule in our DFT code, with the learned potential OrbMol-v2 choosing the steps, 6 runs (2 to 5 atoms): 12 to 27 s each on 16 vCPUs (AMD EPYC).", "r²SCAN+rVV10 single point of a molecule in our DFT code, with a search for lower electronic states, 6 runs (2 to 5 atoms): 32 to 78 s each on 8 vCPUs (AMD EPYC).", "rev-vdW-DF2 single point of a molecule in our DFT code, with a search for lower electronic states, 6 runs (2 to 5 atoms): 18 to 50 s each on 8 vCPUs (AMD EPYC, Intel Xeon).", "RPBE single point of a molecule in our DFT code, with a search for lower electronic states, 6 runs (2 to 5 atoms): 9 to 20 s each on 8 vCPUs (AMD EPYC, Intel Xeon).", "HSE06-D3(BJ) single point of a molecule in our DFT code, with a search for lower electronic states, 2 runs (2 atoms): 19 to 21 s each on 8 vCPUs (AMD EPYC).", "ωB97M-V single point of a molecule in our DFT code, with a search for lower electronic states, 2 runs (2 atoms): 59 to 66 s each on 8 vCPUs (AMD EPYC).", "HSE06-D3(BJ) single point in our DFT code, with a search for lower electronic states (92 atoms): 20 s on one H200.", "ωB97M-V single point in our DFT code, with a search for lower electronic states (92 atoms): 46 s on one H200.", "HSE06-D3(BJ) single point of a molecule in our DFT code, with a search for lower electronic states, 4 runs (5 atoms): 8 to 11 s each on one H200.", "ωB97M-V single point of a molecule in our DFT code, with a search for lower electronic states, 2 runs (5 atoms): 15 to 17 s each on one H200.", "ωB97M-V single point of a molecule in our DFT code, with a search for lower electronic states, 2 runs (5 atoms): 17 s each on one H100."]}